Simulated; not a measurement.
{"formula": "CeNiC2", "space_group": "Amm2", "property": "relaxed structure and ground state", "method": {"name": "vdW-DF-cx", "program": "VASP 6.6.1", "in_general": "The crystal is relaxed with density functional theory in VASP, a plane-wave PAW code, using vdW-DF-cx, a nonlocal van der Waals functional, with spin. DFT starts from a learned potential's guess (PET-MAD or PET-OMat) where that lies near the starting structure, and from the starting structure too where the guess goes far. A few collinear magnetic orders are tried wherever a moment survives, and the relaxation keeps the starting symmetry unless such an order lowers it. All this is at 0 K, for perfectly ordered crystals, without zero-point energy, spin–orbit coupling or a Hubbard U. VASP gives the energies, forces and stresses, and our own optimiser moves the atoms and the cell, with the stress corrected for the finite cutoff."}, "notes": ["Ce's 4f electrons are in the valence. Functionals often place such levels poorly, and we haven't tested vdW-DF-cx on them."], "caution": "Some of these results are doubtful; see the notes after them.", "values": {"volume_Å3_per_atom": 12.67, "density_g_per_cm3": 7.3, "formation_energy_eV_per_atom": -0.282, "band_gap_eV": 0.0, "magnetic_order": "none"}, "structure": {"cell": {"a": 3.773, "b": 4.51, "c": 5.956}, "sites": [["Ce", "2a", 0, 0, 0], ["Ni", "2b", 0.5, 0, 0.3971], ["C", "4e", 0.5, 0.1551, 0.7068]], "relaxed_in": "vdW-DF-cx", "starting_structure": "a calculated one from the Materials Project", "before_relaxation": {"space_group": "Amm2", "cell": {"a": 3.863, "b": 4.509, "c": 6.059}, "sites": [["Ce", "2a", 0, 0, 0], ["Ni", "2b", 0.5, 0, 0.3945], ["C", "4e", 0.5, 0.1526, 0.7037]]}}, "notes_on_the_results": {"notes": ["Relaxed CeNiC₂: space group Amm2, 4 atoms in the primitive cell, 12.67 Å³ per atom, 7.30 g/cm³", "Neighbours: Ce has 8 C (4 at 2.66 and 4 at 2.74 Å) and 6 Ni (4 at 3.00 and 2 at 3.03 Å). Ni has 4 C (2 at 1.92 and 2 at 1.97 Å) and 6 Ce (4 at 3.00 and 2 at 3.03 Å). C has 1 C at 1.40 Å, 2 Ni at 1.92 and 1.97 Å and 4 Ce (2 at 2.66 and 2 at 2.74 Å). The shortest Ce–Ce distance is 3.74 Å and Ni–Ni 3.74 Å.", "Formation energy: −0.282 eV per atom, from fcc Ce (space group Fm-3m), ferromagnetic fcc Ni (space group Fm-3m) and graphite (space group P6_3/mmc).", "Magnetism: undecided, since the lowest states are too close to rank with confidence. One has a net moment of 0.4 μB per formula unit, and the results here are for another, which has no moments.", "No state is clearly lower than this one, of those found from ten collinear starts. On the structure to which parallel spins first relaxed, rougher runs with fewer k-points give the states these energies in meV per Ce, by the share of Ce–Ce pairs that are opposed: none at 3.77 Å, all at 3.85 Å and none at 4.54 Å (0.5 μB on Ce), −2.6; half at 3.77 Å, all at 3.85 Å and all at 4.54 Å (0.4 μB on Ce), −0.9; all at 3.77 Å, none at 3.85 Å and none at 4.54 Å (0.4 μB on Ce), −0.7; parallel (0.5 μB on Ce), 0. With each relaxed and with the full k-points, this state lies 0.6 meV per Ce below parallel spins. The list leaves out further states, from +0.2 up.", "Band gap (vdW-DF-cx): none, so it is a metal. The density of states at the Fermi level, averaged over about 0.1 eV, is 1.40 per eV per atom."]}, "run_times": {"this_calculation": ["VASP, vdW-DF-cx single point, 14 runs: from 51 s (4 atoms, 105 k-points, spin-polarised, light settings) to 12 min (8 atoms, 1,080 k-points, spin-polarised) on 16 vCPUs, summing to 51 min.", "VASP, vdW-DF-cx single point, 3 runs (16 atoms, 120 k-points, spin-polarised, light settings): 3.9 to 6.3 min each on 32 vCPUs, summing to 16 min.", "The learned potential PET-OMat, finite-difference Hessian to precondition DFT's relaxation, 9 runs: from 6 s (8 atoms) to 13 s (4 atoms) on 4 vCPUs (AMD EPYC), summing to 84 s.", "VASP, vdW-DF-cx relaxation, 9 runs: from 8.8 min (4 atoms, 384 k-points, 7 steps) to 2.7 h (8 atoms, 1,080 k-points, spin-polarised, 8 steps) on 16 vCPUs, summing to 7.3 h.", "VASP, vdW-DF-cx single point with band energies (4 atoms, 972 k-points, bands at 356 k-points): 1.8 min on 16 vCPUs (Intel Xeon).", "Together these used 140 vCPU-hours."]}}